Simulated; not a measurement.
{"title": "A matched pair for the selective deposition of Ru: Ru(dmbd)(CO)₃, with no inhibitor, on O-covered Mo and on SiOCH", "precursor": "Ru(dmbd)(CO)₃ [tricarbonyl(2,3-dimethylbutadiene)ruthenium]", "co-reactant": "H₂ [hydrogen]", "series": ["Selective deposition: Ru(dmbd)(CO)₃ [tricarbonyl(2,3-dimethylbutadiene)ruthenium], with no inhibitor, on two surfaces. The first is each member in turn, and the second is methylated amorphous SiO₂ (a model of SiOCH), with 2.8 Si–CH₃ and 1.4 OH per nm²"], "method": "Plane-wave PAW DFT, on periodic slabs. Learned potentials quenched any glass and proposed the poses and paths, and r²SCAN+rVV10 refined the lowest, so it gives the structures, bond lengths and charges. The other functionals' energies are single points on those structures, with hybrids only where the slab has a gap. A lower pose or path may exist, and only a few sorts of first reaction were searched.", "known_errors": "Such calculations failed our test of whether they predict a measured selectivity. A kinetic rule, which we fixed beforehand, turned their energies into a call of growth on one surface, on the other, or with no selectivity. It was right for 22 of 50 published cases (44%), where always saying “no selectivity” is right for 25. Of the 25 selective cases it got 6 and had 3 backwards, and it called 9 of the other 25 selective. Where all the functionals agreed it was right for 19 of 38. On 24 further cases it got 11, as does that same guess. This tests the slabs, the energies and that rule together, and says nothing of any one energy's accuracy. The simpler comparisons of rates that are given here weren't tested themselves, and neither they nor the methods' agreement should be read as a forecast of whether or where a film grows. Each surface is one small, ideal patch, which is taken to stay as it is. A rate is that of the most reactive site that was found, however scarce, so a face with few such sites can seem as reactive as one with many. Steps, grain boundaries, dirt, later reactions, the precursor's decomposition in the gas and the growth of nuclei are left out, so a ratio of first steps' rates isn't a film's selectivity. This method's transition states missed our check against measurements: r²SCAN+rVV10 put 18 of 19, mostly of small molecules on silicon and metals, lower against the gas than experiments do, and was off by 0.38 eV on average (76% of their mean size, or 3.7 decades in a rate at 250 °C), and rev-vdW-DF2 by 0.30 eV (59%). A second check judged r²SCAN+rVV10's mean errors by pass marks that we fixed beforehand. Its measurements are mostly of small molecules, and its desorptions mostly of weakly bound ones, near 200 K. The 55 free-energy barriers to desorption from metals were 22% off, mostly too high, which passes, but is no better than guessing one value for all (rev-vdW-DF2 was 30% off, mostly too low, and misses). Without Au and Ag r²SCAN+rVV10's error is 32%, which would miss. The 31 on bare oxides and graphite were 18% off, which passes (rev-vdW-DF2 was 29% off, and misses). The 20 prefactors of desorption were 1.5 decades off, mostly too high, which only just passes, but is no better than guessing one value for all. The 16 free-energy barriers to a first reaction on metals were 26% off, mostly too low, which misses (rev-vdW-DF2 was 26% off, mostly too low, and misses). The 14 free-energy barriers to a layer's decomposition on metals were 51% off, mostly too high, which misses, and is no better than guessing one value for all (rev-vdW-DF2 was 50% off, and misses). The worst was four times too high, in a perfect layer that left its fragments no free site, and 3 more layers gave no value. The 10 chances that a precursor reacts at a collision were 4.2 decades off, too high in 8, which misses, and is no better than guessing one value for all (rev-vdW-DF2 was 4.0 decades off, too high in 8, and misses). About half of those references are our estimates from the dose that saturates a face, whereas the calculation is for its best site. The 12 chances that H₂ or CH₄ reacts at a collision with a metal were 1.6 decades off, too high in 12, which passes (rev-vdW-DF2 was 1.0 decades off, too high in 10, and passes). The 43 full layers' densities were 27% off, which misses. On metals the outcome was right for 42 of 43 molecules that react on heating, and 18 of 27 that leave whole, which misses. Another 5 of its slowest cases hadn't ended. No rate was checked for a precursor of Mo, Ru or Hf, on a native oxide, or for any precursor on a layer. The SiOCH slab may not be in its lowest form. ", "definitions": "Energies are electronic ones, in eV, with no zero-point term. A binding energy, a top and a reaction energy count from the surface and the molecule apart, and are negative where they lie lower. A reaction's top is its highest saddle, or what stands in for one, and its products may lie higher still. Its barrier is that top above the whole molecule's bound state, as it's given. No barrier was searched between that state and the gas or a path's start, so the desorption barrier is taken as the binding's size. A reaction's values are those of the site where its path was followed, and its product may lie lower at another. A table of the fastest reaction's rates takes each method's own fastest at each temperature. A star marks what is bound to the surface, and ·H a molecule or ligand that has taken up a hydrogen.", "rates": {"about": "Rates are by transition-state theory, from each named method's energies on r²SCAN+rVV10's structures, with a value for each temperature. The spread is the range of the methods' logarithms. rev-vdW-DF2 and optB88-vdW are close kin, so their agreement shows little. Gases are ideal, with their translation, rigid rotation, symmetry number and spin. Calculated vibrations are r²SCAN+rVV10's harmonic ones, of the whole molecule and of the surface's light atoms that it engages. A small imaginary one counts as real, and any under 50 cm⁻¹ is raised to that. Estimated vibrations come from a rule of ours, which turns a gas's rigid motions into soft vibrations and is fitted to calculated ones, so their prefactors are only typical ones. On 919 calculated states, most of them outside that fit, it misses the free energy's thermal part by 12% on average (about 13-fold in a rate at 280 °C), and by far more with bulky ligands, so it's shifted to match a like calculated state where there is one. Where H₂ meets a precursor's fragment, the estimate for a top or an added product is instead the median of the like calculated ones, which misses those by 7% on average. Every site is taken to cover 0.2 nm², to match the calculated one, to ignore its neighbours and to trap each molecule that strikes it while it's empty. Desorption follows from that by detailed balance. “At once” marks a constant over kT/h, about 10¹³ s⁻¹, where this theory fails and no spread is given. A reaction's rate is how fast an unreacted site is converted for good, if that were its only reaction. A product can fall back until its by-product leaves, or until a further step uses it up, which is assumed to take a second. Only the time that a site spends unreacted is counted, so a rate can exceed that step's. An H atom that splits off an arriving molecule on a metal is assumed not to return. The rate includes the wait for a molecule, so it can't exceed the collisions, and methods that all reach that limit may still differ on the barrier. Tunnelling, other conformers and a weakly bound molecule's free gliding are left out, so the spread isn't the whole error. These are single steps on an ideal face, and not rates of growth.", "celsius": [150, 250, 350], "pressures_Pa": {"precursor": 10, "co-reactant": 100}}, "surfaces": {"O-covered Mo": {"is": "Mo(110), with half a layer of O in threefold hollows (2×1)", "note": "The pattern of O is borrowed from W(110).", "work_function_eV": {"r²SCAN+rVV10": 5.17}}, "SiOCH": {"is": "methylated amorphous SiO₂ (a model of SiOCH), with 2.8 Si–CH₃ and 1.4 OH per nm²", "note": "This is one patch of 1.5 nm² of one glass, whose sites differ from each other and from other patches'. It has strained small rings, and hollows about 5 Å deep. Its methyls are all on top, where a real low-k film also has them inside, and often pores.", "slab's_band_edges_from_the_vacuum_eV": {"r²SCAN+rVV10": {"highest_filled": -7.73, "lowest_empty": -1.43}, "HSE06-D3(BJ)": {"highest_filled": -8.57, "lowest_empty": -1.24}}}}, "precursor_on_the_clean_surfaces": {"O-covered Mo": {"cell": "1.12 nm², 72 atoms before the gas, 3×3 k-points and 540 eV", "doubts": ["Some of these results are doubtful; see the notes after them."], "whole_molecule": {"held_by": "5 bonds between its C and the face's Mo, 3 bonds between its O and the face's Mo and 3 bonds between its Ru and the face's Mo", "shortest_distances_Å": {"its C to the face's Mo": 2.07, "its O to the face's Mo": 2.15, "its Ru to the face's Mo": 2.87}, "its_most_stretched_bond": "C–O, by 17%", "bader_charge_of_the_bound_molecule_e": -1.44, "binding_energy_eV": {"r²SCAN+rVV10": -2.36, "rev-vdW-DF2": -1.99, "optB88-vdW": -1.96, "spread": "0.40 eV (17%)"}, "vibrations": "calculated", "desorption": {"log10_prefactor_per_second_at_250_C": 21.2, "log10_rate_constant_per_second": {"r²SCAN+rVV10": [-6.5, -1.2, 2.4], "rev-vdW-DF2": [-2.1, 2.4, 5.4], "optB88-vdW": [-1.7, 2.7, 5.7], "spread": [4.8, 3.9, 3.3]}}}, "fastest_reaction_by_r²SCAN+rVV10_at_250_C": {"equation": "Ru(dmbd)(CO)₃ → Ru(dmbd)(CO)₂* + CO*", "doubts": ["Some of these results are doubtful; see the notes after them."], "sort": "scission of its Ru–CO bond", "lengths_at_its_top_Å": {"Ru–C, parting": 2.73}, "bader_charge_of_the_gas's_atoms_at_its_end_e": -1.45, "barrier_eV": {"r²SCAN+rVV10": 0.24, "rev-vdW-DF2": 0.23, "optB88-vdW": 0.22, "spread": "0.02 eV (8%)"}, "top_eV": {"r²SCAN+rVV10": -2.12, "rev-vdW-DF2": -1.76, "optB88-vdW": -1.73, "spread": "0.39 eV (18%)"}, "reaction_energy_eV": {"r²SCAN+rVV10": -2.13, "rev-vdW-DF2": -1.77, "optB88-vdW": -1.72, "spread": "0.41 eV (19%)"}, "vibrations": "calculated", "log10_prefactor_per_second_at_250_C": 13.2, "notes_on_the_results": {"doubts": ["By r²SCAN+rVV10 at 250 °C its product mostly falls back, so its rate rests on the assumed further step, and would be higher if that is quicker, as when its parts move apart on the metal or one of them desorbs.", "Its product is only a shoulder just past the saddle, and no settled form of it was found."]}}, "log10_rate_of_the_fastest_reaction_per_site_per_second": {"r²SCAN+rVV10": [-2.1, -1.5, 0.0], "rev-vdW-DF2": [-2.0, -1.5, -1.4], "optB88-vdW": [-2.1, -1.5, -1.5], "spread": [0.1, 0.0, 1.5]}, "other_reactions": [{"equation": "Ru(dmbd)(CO)₃ → C₉H₉O₃Ru* + H*, by C–H scission, on the face's metal atoms", "r²SCAN+rVV10": {"top_eV": -0.52, "reaction_energy_eV": -0.96}}], "notes_on_the_results": {"doubts": ["The face has rearranged under the bound molecule, in that 4 of its Mo–O bonds parted. The binding includes that, and no barrier to it was searched for."]}}, "SiOCH": {"cell": "1.45 nm², 109 atoms before the gas, 1×1 k-points and 540 eV", "whole_molecule": {"held_by": "1 hydrogen bond between its O and the face's H", "shortest_distances_Å": {"its O to the face's H": 2.14}, "bader_charge_of_the_bound_molecule_e": 0.0, "binding_energy_eV": {"r²SCAN+rVV10": -0.69, "rev-vdW-DF2": -0.59, "optB88-vdW": -0.89, "HSE06-D3(BJ)": -0.77, "ωB97M-V": -0.72, "spread": "0.30 eV (43%)"}, "vibrations": "calculated", "desorption": {"log10_rate_constant_per_second": {"r²SCAN+rVV10": [11.8, "at once", "at once"], "rev-vdW-DF2": [12.9, "at once", "at once"], "optB88-vdW": [9.3, 11.1, 12.3], "HSE06-D3(BJ)": [10.8, 12.3, "at once"], "ωB97M-V": [11.3, 12.7, "at once"], "spread": [3.6, null, null]}}}, "fastest_reaction_by_r²SCAN+rVV10_at_250_C": {"equation": "O–H* + Ru(dmbd)(CO)₃ → O–Ru(CO)₃(dmbd·H)*", "doubts": ["Some of these results are doubtful; see the notes after them."], "sort": "addition of the face's O–H to its dmbd ligand and its Ru", "lengths_at_its_top_Å": {"O–H, parting": 1.56, "H–C, forming": 1.22, "Ru–O, forming": 2.97}, "bader_charge_of_the_gas's_atoms_at_its_end_e": 0.7, "barrier_eV": {"r²SCAN+rVV10": 1.22, "rev-vdW-DF2": 1.19, "optB88-vdW": 1.19, "HSE06-D3(BJ)": 1.28, "ωB97M-V": 1.23, "spread": "0.09 eV (7%)"}, "top_eV": {"r²SCAN+rVV10": 0.53, "rev-vdW-DF2": 0.6, "optB88-vdW": 0.3, "HSE06-D3(BJ)": 0.51, "ωB97M-V": 0.5, "spread": "0.30 eV (57%)"}, "reaction_energy_eV": {"r²SCAN+rVV10": -0.7, "rev-vdW-DF2": -0.55, "optB88-vdW": -0.91, "HSE06-D3(BJ)": -0.66, "ωB97M-V": -0.73, "spread": "0.36 eV (51%)"}, "vibrations": "calculated", "log10_prefactor_per_second_at_250_C": 12.1, "notes_on_the_results": {"doubts": ["By r²SCAN+rVV10 at 250 °C its product mostly falls back, so its rate rests on the assumed further step, and would be higher if that is quicker.", "A path with a saddle 0.34 eV lower was passed over, for its poorer product or its other stages."]}}, "log10_rate_of_the_fastest_reaction_per_site_per_second": {"r²SCAN+rVV10": [-9.1, -9.5, -9.6], "rev-vdW-DF2": [-10.1, -10.9, -9.9], "optB88-vdW": [-6.3, -7.4, -7.6], "HSE06-D3(BJ)": [-9.0, -9.9, -9.7], "ωB97M-V": [-8.7, -9.1, -9.5], "spread": [3.8, 3.5, 2.3]}, "other_reactions": [{"equation": "Ru(dmbd)(CO)₃ → Ru(dmbd)(CO)₂* + CO", "r²SCAN+rVV10": {"top_eV": 0.94, "reaction_energy_with_the_by_product_in_the_gas_eV": 1.06}}]}}, "co_reactant_on_the_clean_surface": {"O-covered Mo": {"cell": "1.12 nm², 72 atoms before the gas, 3×3 k-points and 540 eV", "whole_molecule": {"held_by": "2 bonds between its H and the face's Mo", "shortest_distances_Å": {"its H to the face's Mo": 1.92}, "its_most_stretched_bond": "H–H, by 14%", "bader_charge_of_the_bound_molecule_e": -0.11, "binding_energy_eV": {"r²SCAN+rVV10": -0.11, "rev-vdW-DF2": -0.03, "optB88-vdW": 0.02, "spread": "0.13 eV (118%)"}, "vibrations": "calculated", "desorption": {"log10_rate_constant_per_second": {"r²SCAN+rVV10": ["at once", "at once", "at once"], "rev-vdW-DF2": ["at once", "at once", "at once"], "optB88-vdW": ["at once", "at once", "at once"]}}}, "fastest_reaction_by_r²SCAN+rVV10_at_250_C": {"equation": "H₂ → H* + H*, on the face's metal atoms", "doubts": ["Some of these results are doubtful; see the notes after them."], "sort": "scission of its H–H bond on the face's metal atoms", "lengths_at_its_top_Å": {"H–H, parting": 1.01}, "bader_charge_of_the_gas's_atoms_at_its_end_e": -0.85, "barrier_eV": {"r²SCAN+rVV10": 0.01, "rev-vdW-DF2": 0.04, "optB88-vdW": 0.07, "spread": "0.06 eV"}, "top_eV": {"r²SCAN+rVV10": -0.1, "rev-vdW-DF2": 0.01, "optB88-vdW": 0.09, "spread": "0.19 eV (190%)"}, "reaction_energy_eV": {"r²SCAN+rVV10": -0.94, "rev-vdW-DF2": -0.77, "optB88-vdW": -0.67, "spread": "0.27 eV (29%)"}, "vibrations": "calculated", "notes_on_the_results": {"doubts": ["By r²SCAN+rVV10 at 250 °C its H could return within a second, so its rate holds only if that H is carried off."]}}, "log10_rate_of_the_fastest_reaction_per_site_per_second": {"r²SCAN+rVV10": [5.0, 4.7, 4.6], "rev-vdW-DF2": [3.7, 3.7, 3.7], "optB88-vdW": [2.7, 2.9, 3.0], "spread": [2.3, 1.8, 1.6]}, "other_reactions": [{"equation": "H₂ → H* + H*, with one H going to the face's O", "r²SCAN+rVV10": {"top_eV": 0.58, "reaction_energy_eV": -0.32}, "notes_on_the_results": {"doubts": ["At 250 °C its product mostly falls back."]}}]}}, "co_reactant_on_what_the_precursor_leaves_at_250_C": {"SiOCH": {"the_fragment": "It's the product of O–H* + Ru(dmbd)(CO)₃ → O–Ru(CO)₃(dmbd·H)*. The fragment is taken as given. By r²SCAN+rVV10 at 250 °C and 10 Pa it forms at 10^-7.8 s⁻¹ for each site, and falls back at 10^1.6 s⁻¹. ·H₂ marks a ligand that has taken up two hydrogens. An atom that is called the face's may be the fragment's.", "cell": "1.45 nm², 132 atoms before the gas, 1×1 k-points and 540 eV", "whole_molecule": {"held_by": "no bond or hydrogen bond, going by distances", "shortest_distances_Å": {"its H to the face's O": 2.68}, "bader_charge_of_the_bound_molecule_e": 0.0, "binding_energy_eV": {"r²SCAN+rVV10": -0.07, "rev-vdW-DF2": -0.08, "optB88-vdW": -0.1, "HSE06-D3(BJ)": -0.08, "ωB97M-V": -0.08, "spread": "0.03 eV"}, "vibrations": "calculated", "desorption": {"log10_prefactor_per_second_at_250_C": 12.6, "log10_rate_constant_per_second": {"r²SCAN+rVV10": [12.8, 12.8, 12.7], "rev-vdW-DF2": [12.7, 12.7, 12.7], "optB88-vdW": [12.4, 12.5, 12.5], "HSE06-D3(BJ)": [12.7, 12.7, 12.6], "ωB97M-V": [12.7, 12.7, 12.7], "spread": [0.4, 0.3, 0.2]}}}, "fastest_reaction_by_r²SCAN+rVV10_at_250_C": {"equation": "Ru(CO)₃(dmbd·H)* + H₂ → RuH(CO)₃* + dmbd·H₂", "doubts": ["Some of these results are doubtful; see the notes after them."], "sort": "transfer of its hydrogen to the fragment's dmbd·H", "lengths_at_its_top_Å": {"H–H, parting": 1.06, "H–C, forming": 1.55, "Ru–H, forming": 1.7}, "barrier_eV": {"r²SCAN+rVV10": 1.05, "rev-vdW-DF2": 1.06, "optB88-vdW": 1.09, "HSE06-D3(BJ)": 0.91, "ωB97M-V": 1.07, "spread": "0.18 eV (17%)"}, "top_eV": {"r²SCAN+rVV10": 0.98, "rev-vdW-DF2": 0.98, "optB88-vdW": 0.98, "HSE06-D3(BJ)": 0.82, "ωB97M-V": 0.99, "spread": "0.17 eV (17%)"}, "reaction_energy_with_the_by_product_in_the_gas_eV": {"r²SCAN+rVV10": 0.89, "rev-vdW-DF2": 0.85, "optB88-vdW": 1.04, "HSE06-D3(BJ)": 0.66, "ωB97M-V": 0.86, "spread": "0.38 eV (43%)"}, "the_same_with_the_product_settled_to_a_lower_form_which_the_rates_do_not_use_eV": {"r²SCAN+rVV10": 0.75, "rev-vdW-DF2": 0.75, "optB88-vdW": 0.87, "HSE06-D3(BJ)": 0.5, "ωB97M-V": 0.71, "spread": "0.37 eV (49%)"}, "desorption_barrier_of_the_by_product_eV": {"r²SCAN+rVV10": 0.79, "rev-vdW-DF2": 0.71, "optB88-vdW": 0.96, "HSE06-D3(BJ)": 0.74, "ωB97M-V": 0.87, "spread": "0.25 eV (32%)"}, "vibrations": "calculated", "log10_prefactor_per_second_at_250_C": 11.5, "notes_on_the_results": {"doubts": ["A stretch of its way has no located saddle, and a higher one may lie there."]}}, "log10_rate_of_the_fastest_reaction_per_site_per_second": {"r²SCAN+rVV10": [-7.3, -4.9, -3.1], "rev-vdW-DF2": [-7.3, -4.8, -2.8], "optB88-vdW": [-6.9, -4.2, -2.4], "HSE06-D3(BJ)": [-5.4, -3.5, -2.1], "ωB97M-V": [-5.7, -3.1, -1.3], "spread": [1.9, 1.8, 1.8]}, "other_reactions": [{"equation": "Ru(CO)₃(dmbd·H)* + H₂ → RuH(CO)₃(dmbd·H)* + H*, with that H on an atom that held the fragment", "r²SCAN+rVV10": {"top_eV": 1.14, "reaction_energy_eV": 0.38}, "notes_on_the_results": {"doubts": ["At 250 °C its product mostly falls back."]}}, {"equation": "Ru(CO)₃(dmbd·H)* + H₂ → Ru(CO)₂(dmbd·H)(H₂)* + CO", "doubts": ["Some of these results are doubtful; see the notes after them."], "r²SCAN+rVV10": {"top_eV": 1.34, "reaction_energy_with_the_by_product_in_the_gas_eV": 1.06}, "notes_on_the_results": {"doubts": ["Its saddle is very loose, or another motion's."]}}]}}, "comparison": {"about": "These are calculated steps on ideal slabs, and no forecast of whether or where a film grows, even where the methods agree. A rule that we built on such steps called 22 of 50 published cases of selective deposition rightly (44%), where always saying “no selectivity” gets 25. What follows comes from the same states as the rates above. The precursor's uptake is how often an empty site gains it for at least a second. Where the bound molecule stays that long, every collision is assumed to count, less any that a calculated saddle before that state turns back. Otherwise it's the collisions times the chance of its likeliest reaction that leaves its central atom there. It has a range where a product can fall back or carry that atom off, or where the whole molecule, if it ignored its neighbours, would fill most sites but leaves within a second, as the further step that uses that state up takes a second or no time. Where r²SCAN+rVV10 has a by-product leave within that second, its calculated exit is the further step, and gives no range.", "log10_of_the_precursor's_uptake_on_O-covered Mo_over_that_on_SiOCH": {"r²SCAN+rVV10": [13.3, "12.0 to 13.6", "8.7 to 13.7"], "rev-vdW-DF2": [14.3, "8.8 to 15.0", "6.1 to 14.0"], "optB88-vdW": [10.5, "5.5 to 11.5", "3.6 to 11.7"], "spread": [3.8, 6.5, 5.1]}, "at_250_C": "By r²SCAN+rVV10, on O-covered Mo the precursor binds by 2.4 eV and stays, and is assumed to be taken up at every collision, which is an upper limit, as any barrier on its way in is left out. On O-covered Mo the face has to rearrange to reach its bound state. On SiOCH the precursor is taken up by reacting (O–H* + Ru(dmbd)(CO)₃ → O–Ru(CO)₃(dmbd·H)*), at about 10^-9 s⁻¹, or at about 10^-8 s⁻¹ if that product, which can fall back, is used up at once. On SiOCH that reaction may have an easier way than the one that is given, so the rate may be too low. Its calculated uptake is at least tenfold faster on O-covered Mo by all 3 methods."}}